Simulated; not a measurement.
{"formula": "CaCo3(P2O7)2", "space_group": "P2_1/c", "property": "refractive index and optical absorption", "method": {"name": "r²SCAN+U by independent particles, moved to HSE06's gap, without excitons, local fields, phonons or spin–orbit coupling", "program": "dft", "known_error": "We have no test on magnets, and in our tests on 54 other crystals with direct gaps over 1.2 eV, it missed the refractive index measured below the gap by 3% on average."}, "notes": ["In a magnet one shift for all transitions is crude, and those within an ion's own shell, which colour many such crystals, are missing.", "The onsets share the error of HSE06's gap. In our tests on 44 magnetic insulators of 3d metals, HSE06 missed the measured gap, mostly an edge of absorption, by 0.7 eV on average, and was usually too wide.", "Coordinates of k are in the reciprocal axes of the conventional cell.", "The remaining notes are on the crystal's structure and ground state.", "In our tests on oxides, the gap in r²SCAN with a U missed measured ones by 0.5 eV on average, and was about as often too wide as too narrow.", "r²SCAN+U can choose the wrong magnetic order, or give one to a crystal that really has none."], "values": {"refractive_index_at_long_wavelengths": 1.7, "electronic_permittivity": 2.89, "refractive_index_at_589_nm": 1.72, "refractive_index_at_589_nm_by_polarisation": {"along b": 1.71, "at 35° from a": 1.71, "at 13° from c": 1.73}, "birefringence_at_long_wavelengths": 0.018, "birefringence_at_589_nm": 0.019, "abbe_number": 63, "onset_of_direct_absorption_at_1_per_μm_eV": 5.06, "onset_above_band_gap_eV": 0.34, "onset_of_direct_absorption_at_10_per_μm_eV": 7.13, "direct_absorption_at_589_nm_per_μm": 0, "efficiency_of_an_ideal_solar_cell_0.5_μm_thick_by_direct_absorption_percent": 0.0}, "structure": {"cell": {"a": 7.375, "b": 7.649, "c": 9.469, "beta": 111.85}, "sites": [["Ca", "2a", 0, 0, 0], ["Co", "2b", 0.5, 0, 0], ["Co", "4e", 0.3128, 0.1275, 0.4743], ["P", "4e", 0.0969, 0.0655, 0.7041], ["P", "4e", 0.3796, 0.7044, 0.1917], ["O", "4e", 0.1074, 0.5238, 0.804], ["O", "4e", 0.1194, 0.1925, 0.5893], ["O", "4e", 0.1743, 0.6219, 0.1759], ["O", "4e", 0.2236, 0.118, 0.8692], ["O", "4e", 0.3289, 0.6226, 0.6078], ["O", "4e", 0.4711, 0.5789, 0.1128], ["O", "4e", 0.4912, 0.713, 0.3629]], "relaxed_in": "r²SCAN+U (U = 2.3 eV on Co)", "starting_structure": "a calculated one from the Materials Project"}, "ground_state": {"method": "r²SCAN+U", "program": "dft", "energy_above_hull_meV_per_atom": 0, "magnetic_order": "antiferromagnetic"}, "notes_on_the_results": {"notes": ["Every transition is moved up by 1.17 eV, which makes the least direct gap 4.72 eV, as in HSE06. That is also its band gap.", "The transition across r²SCAN+U's least direct gap, at the zone-boundary point k = (0.5, 0, 0), is forbidden or nearly so: its Kane energy 2|p|²/m is under 0.01 eV. No transition at that point up to 3.0 eV higher has a mean Kane energy of 1 eV.", "Direct absorption that is under 1 per μm, but can still matter in a thick piece, begins at the least direct gap of 4.72 eV.", "Some polarisation reaches 1 per μm at 4.86 eV, and at 5.07 eV all of them do, a spread of 0.21 eV. The first polarisation lies at 20° from c and the last nearly perpendicular to the ab plane, 34° apart. In between, the strongest absorption falls back to 0.80 per μm, at 5.03 eV."]}, "run_times": {"this_property": ["HSE06 single point with band energies (44 atoms, 12 k-points, bands at 6 k-points, spin-polarised): 2.3 min on 16 vCPUs (AMD EPYC).", "r²SCAN+U single point with independent-particle optics, 2 runs (44 atoms, 80 k-points, spin-polarised): 5.8 min (1 k-point for the optics, 110 empty bands) and 46 min (155 empty bands) on 16 vCPUs (AMD EPYC).", "Together these used 15 vCPU-hours."]}}